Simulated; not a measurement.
{"formula": "Sr2Mg2As3", "space_group": "C2/m", "property": "band gap under pressure", "method": {"name": "r²SCAN+rVV10, from cells of slightly less and more volume with the shape and atoms relaxed, at 0 K", "program": "dft", "known_error": "In our tests of r²SCAN on nine mostly stiff crystals without moments, the gap's dE/d ln V was on average 1.0 eV from the measured one and its dE/dP 7 meV per GPa, though a soft crystal's error per GPa can be many times that."}, "caution": "Some of these results are doubtful; see the notes after them.", "values": {"gap_slope_with_pressure_meV_per_GPa": -1.7, "gap_slope_with_log_volume_eV": 0.09, "least_direct_gap_slope_with_log_volume_eV": -0.25, "hydrostatic_bulk_modulus_GPa": 50.4}, "structure": {"cell": {"a": 16.411, "b": 4.413, "c": 12.309, "beta": 126.12}, "sites": [["Sr", "4i", 0.1134, 0, 0.4629], ["Sr", "4i", 0.2304, 0, 0.8311], ["Mg", "4i", 0.0878, 0, 0.156], ["Mg", "4i", 0.4595, 0, 0.1829], ["As", "4i", 0.1172, 0, 0.9654], ["As", "4i", 0.3463, 0, 0.6953], ["As", "4i", 0.4256, 0, 0.3782]], "relaxed_in": "r²SCAN+rVV10", "starting_structure": "a calculated one, made by putting other elements into a structure from the Materials Project or the Crystallography Open Database and relaxing it with the learned potential PET-OMat"}, "ground_state": {"method": "r²SCAN+rVV10", "program": "dft", "energy_above_hull_meV_per_atom": 26, "band_gap_eV": 0.68, "magnetic_order": "none"}, "notes_on_the_results": {"notes": ["With 2% less and more volume (steps of 0.02 in ln V), and the shape and atoms relaxed, the pressure changes by +1.05 and −0.97 GPa, which is a bulk modulus of 50.4 GPa. Each 1% of volume changes a by 0.35%, b by 0.30% and c by 0.31%, and the angles too.", "The r²SCAN+rVV10 gap changes by −3 meV when squeezed and by +1 meV when stretched, so dE/d ln V is 0.09 eV and dE/dP is −1.7 meV per GPa. The two sides differ, so that slope is rough.", "The least direct gap changes by +4 meV when squeezed and by −6 meV when stretched, so its dE/d ln V is −0.25 eV and its dE/dP is 5.0 meV per GPa.", "A slope of under 1 eV in the volume is within the method's error, so even its sign is unsure.", "The remaining notes are on the crystal's structure and ground state.", "At its size, the gap in r²SCAN+rVV10 is typically 20 to 40% too narrow, by our tests, and can be under half the real one."]}, "run_times": {"this_property": ["r²SCAN+rVV10 relaxation in a fixed cell, 7 runs (14 atoms, 120 k-points): from 13 s (1 step) to 25 s (4 steps) on 16 vCPUs (AMD EPYC), summing to 2.4 min.", "r²SCAN+rVV10 single point with band energies, 3 runs (14 atoms, 81 k-points): from 11 s to 13 s (both of those: bands at 61 k-points) on 16 vCPUs (AMD EPYC), summing to 37 s.", "Together these used 48 vCPU-minutes."]}}